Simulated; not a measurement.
{"formula": "BaLa(BO3)2", "space_group": "R-3", "property": "band gap", "method": {"name": "HSE06, without phonons or spin–orbit coupling", "program": "dft", "known_error": "In our tests HSE06 and r²SCAN disagreed on which magnets are half-metals, as on Co₂MnSi and Co₂FeSi, and we have no test of one spin's gap against measurement."}, "notes": ["HSE06 exaggerates a metal's splitting of the spins, and can make a half-metal of one that really has no such gap, or no moments.", "The calculation keeps the crystal's symmetry, so it could miss a gap that needs orbitals or charges to order, or atoms to pair.", "The remaining notes are on the crystal's structure and ground state.", "r²SCAN can give a metal moments that are too large, or that the real one lacks, and can choose the wrong order."], "caution": "The crystal's structure or ground state is in some doubt; see the notes after the results.", "structure": {"cell": {"a": 5.339, "c": 19.024}, "sites": [["Ba", "3a", 0, 0, 0], ["La", "3b", 0, 0, 0.5], ["B", "6c", 0, 0, 0.2446], ["O", "18f", 0.0327, 0.2712, 0.2449]], "relaxed_in": "r²SCAN", "starting_structure": "a calculated one from the Alexandria database"}, "values": {"band_gap_eV": 0.0, "gap_of_one_spin_eV": 6.73, "sizes_of_the_largest_moments_within_atomic_spheres_μB": {"O": 0.12}}, "ground_state": {"method": "r²SCAN", "program": "dft", "energy_above_hull_meV_per_atom": 126, "band_gap_eV": 0.0, "magnetic_order": "ferromagnetic", "kind_of_order_is_decided_in_this_method": false}, "notes_on_the_results": {"notes": ["The bands touch, cross or nearly do, so any gap is under 0.05 eV.", "The band edges aren't followed once the gap has closed, so how far the bands overlap or have crossed is unknown.", "It is a half-metal in HSE06: the majority spin has a gap of 6.73 eV, with the Fermi level about 1.1 eV above the gap's lower edge.", "In r²SCAN it is a half-metal too.", "The remaining notes are on the crystal's structure and ground state.", "The magnetic order is undecided, since a rougher run with opposed spins, which are slight within the atomic spheres, ended near or below parallel spins and wasn't followed up.", "The crystal's carriers and moments are those of holes in its anions' p bands. A functional without exact exchange spreads such holes too far, and so can a hybrid on the same symmetric structure. A real crystal would probably trap them, on single anions or in bonds between two, and not be a magnetic metal."]}, "run_times": {"this_property": ["HSE06 single point with band energies (10 atoms, 100 k-points, bands at 11 k-points, spin-polarised): 40 s on 16 vCPUs (AMD EPYC)."]}}